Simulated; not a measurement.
{"material": "amorphous Al₀.₈Si₀.₂O₀.₉₇N₀.₄₂ on GaN", "family": "amorphous insulators on GaN and silicon carbide", "design": {"channel": "GaN", "host": "Al", "guest": "Si", "share": 0.2, "nitrogen": 0.3}, "what": "one cell of amorphous Al₀.₈Si₀.₂O₀.₉₇N₀.₄₂", "formula": "Al42N22O52Si11", "method": "Quenched from the melt with the learned potential PET-MAD, which also gave the vibrations, and relaxed with its cell in r²SCAN (our DFT code). The gap with vibrations is from one snapshot, so its difference from the gap at rest is noisy. A gap is at Γ. It passes over one filled level for every 20 anions, and up to as many empty ones that are spread over fewer than ten atoms. Our DFT code is version 0.2.0, and VASP is version 6.6.1, in our patched build r10. PET-MAD gives forces in two ways, as the gradient of its energy and by a quicker direct prediction, which needn't agree with it. This cell was quenched with the gradient, and the glasses in the method's own check against measurements with the direct forces. The optical permittivity is from r²SCAN in VASP.", "check_against_measurements": {"summary": "Barriers for holes were compared with 18 photoemission values from three groups, mostly of simple oxides on GaN. A change of insulator within one group's values was 0.63 eV off, against 1.03 eV for predicting no change, but among the metal oxides alone it was hardly better than predicting no change. Barriers for electrons failed the same check (1.6 eV off, no better than no change), and oxynitrides, the interface's own dipole and the other properties are unchecked.", "properties": {"barrier for holes": {"bar": "missed, with an error in a change of 0.63 eV, where 0.5 was allowed and predicting no change gives 1.03", "least_change_taken_as_resolved": "0.65 eV"}}, "failed": {"barrier for electrons": "an error in a change of 1.63 eV, against a bar of 0.50 and 1.60 for predicting no change"}}, "known_limit": "Against 12 measured cases on GaN and SiC, ten of this method's conduction edges were within about 0.8 eV, as often high as low. MgO's was about 3 eV too low, and that of an oxide of Al and Ti 1.5 eV too high. So a change in the barrier for electrons between insulators was no better than predicting none.", "caveats": ["By our own rule, a cell is partly crystallised if its cations' strongest Bragg peak is over half a perfect crystal's. Glassy ones have 0.15 to 0.4 of it, and some lie between.", "The hybrid's gaps of these glasses can miss those of real films by about 2 eV either way. Silica's is 9.9 eV against a measured 8.9 (Afanas'ev and Stesmans, 2000), and MgO's barriers on GaN are 2.3 eV for holes and 0.1 for electrons, against a measured 1.2 and 2.8 (Supardan and colleagues, 2019)."], "quench_ps": 13.8, "partly_crystallised": false, "density_g_cm3": 2.747, "optical_permittivity_zz": 2.916, "gap_ev": {"r2scan": 3.705, "hse06": 4.585, "dielectric_dependent_pbe0": 6.156, "dielectric_dependent_pbe0_with_vibrations": 5.823}, "cations": {"Al": {"anions_around": 4.167, "median_bond_angstrom": 1.834}, "Si": {"anions_around": 4.0, "median_bond_angstrom": 1.663}}, "largest_force_left_ev_angstrom": 0.054, "structure_from_learned_potential": {"lattice_angstrom": [[11.616, 0.0, 0.0], [0.0, 11.616, 0.0], [0.0, 0.0, 11.616]], "sites_fractional": [["O", 0.2622, 0.9086, 0.2266], ["N", 0.3069, 0.4372, 0.5832], ["Si", 0.5143, 0.1143, 0.2304], ["O", 0.6753, 0.3907, 0.251], ["Al", 0.0326, 0.8961, 0.0709], ["Si", 0.0034, 0.3247, 0.4211], ["Si", 0.7444, 0.0915, 0.2284], ["Al", 0.2723, 0.1526, 0.471], ["Al", 0.4425, 0.7285, 0.4298], ["O", 0.6513, 0.2297, 0.7772], ["O", 0.3599, 0.055, 0.5397], ["O", 0.4997, 0.7507, 0.8718], ["Al", 0.5537, 0.327, 0.7158], ["Al", 0.8771, 0.8947, 0.2302], ["O", 0.1276, 0.6435, 0.8932], ["Al", 0.0359, 0.5474, 0.8163], ["O", 0.3876, 0.14, 0.1678], ["Si", 0.6097, 0.7041, 0.2115], ["N", 0.3745, 0.9098, 0.9899], ["Al", 0.024, 0.9361, 0.7869], ["N", 0.5069, 0.4387, 0.4153], ["O", 0.7472, 0.6912, 0.9541], ["O", 0.5515, 0.178, 0.3483], ["Al", 0.589, 0.518, 0.5362], ["O", 0.1433, 0.5148, 0.7033], ["O", 0.7482, 0.2241, 0.5648], ["Al", 0.1644, 0.1568, 0.7372], ["N", 0.872, 0.3369, 0.1291], ["N", 0.4513, 0.8956, 0.7057], ["O", 0.9878, 0.1879, 0.4616], ["O", 0.7506, 0.0565, 0.7268], ["Al", 0.3865, 0.1812, 0.8577], ["Al", 0.2661, 0.2154, 0.2468], ["O", 0.9823, 0.4357, 0.9086], ["O", 0.6117, 0.4485, 0.6631], ["N", 0.8664, 0.8431, 0.0837], ["Al", 0.8774, 0.537, 0.4383], ["Al", 0.1125, 0.4757, 0.2621], ["O", 0.364, 0.6925, 0.3048], ["O", 0.9559, 0.6519, 0.5111], ["N", 0.3051, 0.6558, 0.0938], ["O", 0.2424, 0.6378, 0.5155], ["Al", 0.3768, 0.969, 0.1453], ["O", 0.9317, 0.619, 0.7469], ["Al", 0.9563, 0.4596, 0.0615], ["Si", 0.766, 0.1985, 0.6986], ["N", 0.8722, 0.3847, 0.3849], ["O", 0.1043, 0.2983, 0.7654], ["Al", 0.3295, 0.4315, 0.4185], ["O", 0.4793, 0.2668, 0.5843], ["Al", 0.8337, 0.1582, 0.4623], ["O", 0.9997, 0.5632, 0.321], ["Al", 0.9661, 0.7187, 0.6473], ["O", 0.7892, 0.1986, 0.314], ["Al", 0.0247, 0.0392, 0.5447], ["Al", 0.144, 0.3722, 0.6352], ["O", 0.9156, 0.8555, 0.7071], ["O", 0.2022, 0.1038, 0.3402], ["O", 0.7286, 0.5771, 0.4756], ["O", 0.1619, 0.8735, 0.8398], ["O", 0.1124, 0.7662, 0.1115], ["N", 0.4976, 0.9731, 0.2396], ["N", 0.322, 0.6602, 0.7342], ["Al", 0.2419, 0.9676, 0.928], ["Al", 0.2421, 0.7568, 0.2236], ["N", 0.5923, 0.7612, 0.3506], ["N", 0.8888, 0.7963, 0.3468], ["Al", 0.5882, 0.9194, 0.3474], ["Al", 0.8045, 0.9391, 0.646], ["O", 0.1021, 0.4992, 0.111], ["N", 0.3322, 0.2749, 0.3857], ["N", 0.6605, 0.9273, 0.909], ["Al", 0.4585, 0.7337, 0.7088], ["Si", 0.4319, 0.9414, 0.5676], ["O", 0.022, 0.9531, 0.2228], ["Al", 0.4144, 0.7508, 0.0181], ["Al", 0.8178, 0.897, 0.4331], ["Al", 0.1439, 0.1564, 0.0108], ["N", 0.0607, 0.0536, 0.694], ["O", 0.2572, 0.5017, 0.3018], ["O", 0.9576, 0.9508, 0.9234], ["O", 0.7463, 0.8278, 0.5538], ["Si", 0.3541, 0.3083, 0.6449], ["O", 0.1159, 0.7673, 0.6469], ["O", 0.7793, 0.1201, 0.9485], ["Al", 0.0063, 0.7061, 0.3703], ["Al", 0.6582, 0.0842, 0.8625], ["O", 0.7436, 0.671, 0.1858], ["Al", 0.1442, 0.963, 0.3152], ["Al", 0.4904, 0.9261, 0.8599], ["O", 0.5497, 0.9424, 0.4922], ["N", 0.7407, 0.9714, 0.3084], ["O", 0.6347, 0.1391, 0.1552], ["Si", 0.2634, 0.5709, 0.6362], ["O", 0.094, 0.3362, 0.3169], ["N", 0.5498, 0.7611, 0.0946], ["N", 0.2437, 0.123, 0.8774], ["O", 0.1466, 0.765, 0.3541], ["N", 0.2342, 0.2281, 0.611], ["O", 0.1198, 0.942, 0.4705], ["O", 0.1892, 0.2382, 0.1222], ["O", 0.1427, 0.004, 0.0382], ["N", 0.8693, 0.0145, 0.5207], ["Al", 0.1522, 0.6343, 0.0443], ["Al", 0.3735, 0.5625, 0.2069], ["Al", 0.8108, 0.9568, 0.9745], ["O", 0.852, 0.076, 0.1402], ["Al", 0.1941, 0.7363, 0.7822], ["N", 0.4083, 0.3116, 0.7813], ["O", 0.5431, 0.5792, 0.2293], ["O", 0.8728, 0.2602, 0.7545], ["O", 0.0417, 0.3979, 0.5317], ["N", 0.526, 0.6694, 0.5624], ["O", 0.9206, 0.604, 0.064], ["O", 0.5015, 0.0871, 0.8707], ["Al", 0.6635, 0.7183, 0.4893], ["Al", 0.871, 0.1972, 0.0466], ["O", 0.0028, 0.2047, 0.9655], ["Si", 0.5491, 0.4445, 0.271], ["Al", 0.6295, 0.7782, 0.9582], ["Al", 0.1982, 0.7899, 0.507], ["Al", 0.4849, 0.2768, 0.4326], ["Al", 0.9806, 0.297, 0.8457], ["Si", 0.8221, 0.6995, 0.07], ["Si", 0.8058, 0.3402, 0.2614], ["O", 0.4355, 0.4131, 0.1964], ["O", 0.3501, 0.8366, 0.4985]]}, "structure_after_r2scan": {"lattice_angstrom": [[11.72, 0.063, 0.001], [0.063, 11.762, -0.038], [0.001, -0.038, 11.323]], "sites_fractional": [["O", 0.2635, 0.9061, 0.2291], ["N", 0.3088, 0.4348, 0.5875], ["Si", 0.514, 0.1126, 0.2247], ["O", 0.6745, 0.3927, 0.2464], ["Al", 0.0367, 0.8959, 0.0665], ["Si", 0.9998, 0.326, 0.4219], ["Si", 0.7404, 0.0945, 0.2315], ["Al", 0.2752, 0.1559, 0.4683], ["Al", 0.4446, 0.7293, 0.4305], ["O", 0.6515, 0.2296, 0.7858], ["O", 0.3523, 0.0516, 0.5385], ["O", 0.5019, 0.7472, 0.8694], ["Al", 0.5537, 0.3258, 0.7218], ["Al", 0.8799, 0.9089, 0.2264], ["O", 0.1224, 0.6456, 0.8918], ["Al", 0.0334, 0.5475, 0.816], ["O", 0.3894, 0.1399, 0.1591], ["Si", 0.6105, 0.7039, 0.2128], ["N", 0.3764, 0.9067, 0.9884], ["Al", 0.0285, 0.9375, 0.7844], ["N", 0.5074, 0.438, 0.4159], ["O", 0.7491, 0.6919, 0.9516], ["O", 0.5507, 0.1781, 0.3446], ["Al", 0.5889, 0.5193, 0.5398], ["O", 0.1439, 0.5132, 0.7057], ["O", 0.7461, 0.2249, 0.5678], ["Al", 0.1665, 0.156, 0.7349], ["N", 0.8723, 0.3342, 0.1269], ["N", 0.4424, 0.8947, 0.7092], ["O", 0.9833, 0.1891, 0.4564], ["O", 0.7499, 0.0582, 0.7293], ["Al", 0.3887, 0.1803, 0.8656], ["Al", 0.2709, 0.2176, 0.241], ["O", 0.9826, 0.4352, 0.9075], ["O", 0.6077, 0.4465, 0.6675], ["N", 0.8666, 0.8427, 0.0817], ["Al", 0.8749, 0.5388, 0.4365], ["Al", 0.1133, 0.4785, 0.2648], ["O", 0.3641, 0.6922, 0.3053], ["O", 0.9479, 0.6552, 0.5085], ["N", 0.3053, 0.6563, 0.0899], ["O", 0.2461, 0.6317, 0.515], ["Al", 0.3759, 0.9662, 0.1449], ["O", 0.93, 0.6203, 0.747], ["Al", 0.9555, 0.4603, 0.063], ["Si", 0.765, 0.1986, 0.7046], ["N", 0.8699, 0.3877, 0.3856], ["O", 0.1061, 0.2957, 0.7676], ["Al", 0.3313, 0.4314, 0.419], ["O", 0.4802, 0.2651, 0.5858], ["Al", 0.8324, 0.1585, 0.4642], ["O", 0.9965, 0.5643, 0.3198], ["Al", 0.9644, 0.7199, 0.6473], ["O", 0.7816, 0.2038, 0.3166], ["Al", 0.0237, 0.0383, 0.5409], ["Al", 0.1474, 0.3712, 0.6371], ["O", 0.9187, 0.8576, 0.7068], ["O", 0.2055, 0.1087, 0.3343], ["O", 0.7267, 0.5788, 0.4775], ["O", 0.1635, 0.8725, 0.8375], ["O", 0.1139, 0.7668, 0.1097], ["N", 0.4967, 0.9743, 0.2381], ["N", 0.3201, 0.6597, 0.738], ["Al", 0.2462, 0.9661, 0.9231], ["Al", 0.2408, 0.7567, 0.2236], ["N", 0.5922, 0.764, 0.3529], ["N", 0.892, 0.8068, 0.342], ["Al", 0.5863, 0.9206, 0.3488], ["Al", 0.8055, 0.9406, 0.6494], ["O", 0.1022, 0.5017, 0.1103], ["N", 0.3355, 0.2766, 0.3821], ["N", 0.6608, 0.9231, 0.9042], ["Al", 0.4541, 0.734, 0.7106], ["Si", 0.4243, 0.9402, 0.5688], ["O", 0.0263, 0.9567, 0.2176], ["Al", 0.4152, 0.7485, 0.0152], ["Al", 0.8148, 0.8993, 0.4322], ["Al", 0.1466, 0.1538, 0.0084], ["N", 0.0625, 0.0551, 0.6926], ["O", 0.2587, 0.5015, 0.3007], ["O", 0.9617, 0.9497, 0.9235], ["O", 0.744, 0.8317, 0.5562], ["Si", 0.3559, 0.3064, 0.6489], ["O", 0.1141, 0.7633, 0.643], ["O", 0.7822, 0.1092, 0.9542], ["Al", 0.0018, 0.7084, 0.3658], ["Al", 0.658, 0.0817, 0.8683], ["O", 0.7437, 0.6712, 0.1879], ["Al", 0.1464, 0.9712, 0.3108], ["Al", 0.4919, 0.9266, 0.8613], ["O", 0.5427, 0.9426, 0.4951], ["N", 0.735, 0.9757, 0.3113], ["O", 0.6341, 0.1355, 0.1489], ["Si", 0.2646, 0.5675, 0.6397], ["O", 0.0925, 0.3413, 0.3183], ["N", 0.5497, 0.7585, 0.0935], ["N", 0.2477, 0.12, 0.8748], ["O", 0.1449, 0.7548, 0.3539], ["N", 0.2373, 0.23, 0.6108], ["O", 0.1184, 0.9436, 0.4641], ["O", 0.1928, 0.2422, 0.1159], ["O", 0.1476, 0.0034, 0.0363], ["N", 0.8686, 0.0159, 0.5216], ["Al", 0.1526, 0.6342, 0.0438], ["Al", 0.3736, 0.5646, 0.2054], ["Al", 0.8124, 0.9484, 0.9672], ["O", 0.8558, 0.077, 0.153], ["Al", 0.1914, 0.735, 0.7821], ["N", 0.4098, 0.3088, 0.7881], ["O", 0.5446, 0.5816, 0.2335], ["O", 0.8706, 0.2595, 0.7614], ["O", 0.0386, 0.3937, 0.5381], ["N", 0.5261, 0.6701, 0.566], ["O", 0.9186, 0.6032, 0.0657], ["O", 0.5035, 0.0855, 0.8774], ["Al", 0.663, 0.7197, 0.4944], ["Al", 0.8753, 0.1905, 0.049], ["O", 0.0048, 0.1997, 0.9659], ["Si", 0.5498, 0.4475, 0.269], ["Al", 0.6303, 0.7757, 0.9553], ["Al", 0.1994, 0.7805, 0.5041], ["Al", 0.4865, 0.278, 0.4308], ["Al", 0.9827, 0.2962, 0.8476], ["Si", 0.823, 0.7011, 0.0712], ["Si", 0.8036, 0.3414, 0.2607], ["O", 0.4391, 0.4192, 0.189], ["O", 0.3472, 0.833, 0.5]]}, "run_times": ["r²SCAN and HSE06 on the channel's crystal in our DFT code (4 atoms): 11 s on 16 vCPUs (Intel Xeon).", "melt and quench of the insulator on the channel with PET-MAD, 10 runs (312 atoms): 1,148 to 1,841 s each on 16 vCPUs (AMD EPYC).", "r²SCAN relaxation of the stack in our DFT code, 10 runs (402 atoms): 343 to 545 s each on 16 vCPUs (AMD EPYC, Intel Xeon).", "melt, quench and vibrations of the glass with PET-MAD, on its energy's gradient, 6 runs (127 atoms): 3,241 to 4,919 s each on 4 vCPUs (AMD EPYC, Intel Xeon).", "r²SCAN relaxation of the glass in our DFT code, 6 runs (127 atoms): 77 to 167 s each on 16 vCPUs (AMD EPYC).", "levels of the glass in our DFT code, once with HSE06 and twice with dielectric-dependent PBE0, 6 runs (127 atoms): 122 to 222 s each on 16 vCPUs (AMD EPYC, Intel Xeon)."]}